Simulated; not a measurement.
{"guest": "S", "face": "TiSi(210)", "about": "S on the face and between the atoms under it. That bears on whether it gathers at the face of a growing film of TiSi, or is buried in it. The face was cut from the crystal with a = 6.52, b = 3.63, c = 4.99 Å, with Si and Ti outermost.", "coverage": "1 S atom in the cell, or 1.0 on each nm²", "method": "Plane-wave PAW DFT in VASP 6.6.1, with its usual datasets at 450 eV. rev-vdW-DF2 made the structures, from the proposals of the learned potential PET-MAD. RPBE, BEEF-vdW and r²SCAN+rVV10 are single points on those, with all lengths scaled to each one's own lattice. The face is an ideal one, in a small cell with no other defect, and energies are electronic unless they say otherwise. The slab is Ti40Si40, 10.6 Å thick with its lowest 24 atoms held, in a cell of 0.97 nm² by 24 Å. Its k-mesh is 2×2 shifted for structures and 3×4 shifted for energies, which are extrapolated from a Gaussian smearing of 0.2 eV, and have a dipole correction. The slab's runs have no spin, and each state was tested for a magnet from one start in rev-vdW-DF2. Against rev-vdW-DF2's, lengths are +1.0% in RPBE, +0.1% in BEEF-vdW, -0.2% in r²SCAN+rVV10. A depth is measured from the surface that a ball of radius 4 Å traces as it rolls over the film's nuclei. An atom is on the face where that is negative, shallow down to 2.15 Å, and deep from there to 4.3 Å.", "search": "PET-MAD relaxed 224 starts of the atom, on the face and under it, and found 11 minima that leave the other atoms on their sites. DFT relaxed the lowest few of each zone, and also started in up to three shallow holes where PET-MAD has no minimum. A zone's state is the lowest that ended there. Any structure in which whole planes of the film had slid was set aside, even if lower, since these values are for the unfaulted film. PET-MAD then tried 53 bands between near minima, and 48 pushes of the atom. A top is the highest saddle that DFT converged on the lowest route that was found between two states, and was followed down on both sides. A route may begin at any site on the face whose depth is less than −0.8 Å, since moves along the face are taken to be easier. A lower state or route may exist, and a hop this near the face needn't have the bulk's barrier.", "known_errors": ["Our check against measurements, mostly quoted ones, had only lone atoms in pure metals, with no halogen and only two on a lattice site. It added the interstitials' zero-point energies. For the deepest H's energy against the enthalpy of solution in the bulk, in 14 cases (H), rev-vdW-DF2 was off by a mean 0.11 eV (24% of their mean size), and by 21% in the changes between them, which met our mark. The first figure is 42% in RPBE, 52% in BEEF-vdW and 23% in r²SCAN+rVV10. For the face's state against the deepest, beside the enthalpy of segregation, in 15 cases (C, S, Si and H), rev-vdW-DF2 was off by a mean 0.29 eV (23% of their mean size), and by 56% in the changes between them, which missed our mark. The first figure is 25% in RPBE, 25% in BEEF-vdW and 30% in r²SCAN+rVV10. Those on a lattice site were off by 0.70 eV (50%) and 0.75 eV (79%), against measurements that we had marked beforehand as weak.", "For the barriers against measured ones, most of which are of diffusion in the bulk and were set beside the inner hop's, in 15 cases (C, H, N and O), rev-vdW-DF2 was off by a mean 0.24 eV (18% of their mean size), and by 34% in the changes between them, which missed our mark. The first figure is 17% in RPBE, 19% in BEEF-vdW and 19% in r²SCAN+rVV10.", "In random samples, the differences between a case's states and tops moved by a mean 0.01 eV (1% of their mean size) and at most 0.10 eV, in 174 cases, with two more k-points each way in rev-vdW-DF2. Lone atoms' formation energies then moved by a mean 0.01 eV (1% of their mean size) and at most 0.14 eV, in 171 cases. The Bader charges' grid wasn't tested.", "Our DFT code, a second code with its own datasets, differed on the energies between states and tops by a mean 0.02 eV (1% of their mean size) and at most 0.14 eV, in 122 cases, and in r²SCAN+rVV10 by a mean 0.02 eV (1% of their mean size) and at most 0.15 eV, in 122 cases. It didn't repeat the formation energies.", "On lattice sites, a larger slab moved those differences in rev-vdW-DF2 by a mean 0.11 eV (13% of their mean size) and at most 0.53 eV, in 18 cases, and the formation energies by a mean 0.09 eV (5% of their mean size) and at most 0.59 eV, in 20 cases.", "Between the atoms, a larger slab moved those differences in rev-vdW-DF2 by a mean 0.08 eV (4% of their mean size) and at most 0.37 eV, in 9 cases, and the formation energies by a mean 0.05 eV (4% of their mean size) and at most 0.20 eV, in 9 cases.", "With three times the starts, on the same potential, 1 of 119 states and 1 of 15 tops were new or over 0.05 eV lower."], "states": {"on the face": {"formation_energy_eV": {"from": "H2S less H2, in the gas", "rev-vdW-DF2": -2.06, "RPBE": -1.57, "BEEF-vdW": -1.89, "r²SCAN+rVV10": -2.03, "range": "0.49 eV, 26% of their mean size", "signs": "agree"}, "in_rev-vdW-DF2": {"depth_Å": -2.01, "height_over_the_clean_face's_outermost_atoms_Å": 1.26, "nearest_neighbours_Å": {"Si": [2.18], "Ti": [2.42, 2.5]}, "bader_charge_e": -1.1, "largest_move_of_a_film_atom_Å": 0.22, "strain_energy_of_the_film_without_its_guests_on_the_structures_mesh_eV": 0.2, "wavenumbers_cm-1": "183 207 334", "it_and_its_neighbours_Å": "S 0.00 0.00 1.26; Si 0.38 1.78 0.05; Ti -1.79 0.29 -0.35; Ti 1.05 -0.98 -0.79"}}, "shallow": {"formation_energy_eV": {"from": "H2S less H2, in the gas", "rev-vdW-DF2": 1.52, "RPBE": 2.17, "BEEF-vdW": 1.99, "r²SCAN+rVV10": 1.93, "range": "0.65 eV, 34% of their mean size", "signs": "agree"}, "energy_over_that_on_the_face_eV": {"rev-vdW-DF2": 3.58, "RPBE": 3.74, "BEEF-vdW": 3.88, "r²SCAN+rVV10": 3.96, "range": "0.38 eV, 10% of their mean size", "signs": "agree"}, "in_rev-vdW-DF2": {"depth_Å": 1.01, "height_over_the_clean_face's_outermost_atoms_Å": -1.63, "nearest_neighbours_Å": {"Ti": [2.22, 2.23, 2.24, 2.31], "Si": [2.41, 2.57]}, "bader_charge_e": -1.34, "largest_move_of_a_film_atom_Å": 0.47, "strain_energy_of_the_film_without_its_guests_on_the_structures_mesh_eV": 1.75, "wavenumbers_cm-1": "290 384 439", "it_and_its_neighbours_Å": "S 0.00 0.00 -1.63; Ti 1.73 -0.88 -0.55; Ti -1.58 0.63 -0.19; Ti -1.26 -0.68 -3.35; Ti 0.91 1.86 -2.65; Si 1.53 -0.67 -3.36; Si -0.88 -1.97 -0.23"}}, "deep": {"formation_energy_eV": {"from": "H2S less H2, in the gas", "rev-vdW-DF2": 2.04, "RPBE": 2.67, "BEEF-vdW": 2.47, "r²SCAN+rVV10": 2.43, "range": "0.63 eV, 26% of their mean size", "signs": "agree"}, "energy_over_that_on_the_face_eV": {"rev-vdW-DF2": 4.1, "RPBE": 4.24, "BEEF-vdW": 4.36, "r²SCAN+rVV10": 4.47, "range": "0.37 eV, 9% of their mean size", "signs": "agree"}, "in_rev-vdW-DF2": {"depth_Å": 3.42, "height_over_the_clean_face's_outermost_atoms_Å": -4.0, "nearest_neighbours_Å": {"Ti": [2.24, 2.27, 2.3, 2.31], "Si": [2.43, 2.45, 2.49, 2.67]}, "bader_charge_e": -1.41, "largest_move_of_a_film_atom_Å": 0.43, "strain_energy_of_the_film_without_its_guests_on_the_structures_mesh_eV": 1.5, "wavenumbers_cm-1": "293 345 418", "it_and_its_neighbours_Å": "S 0.00 0.00 -4.00; Ti 1.38 0.38 -2.28; Ti -0.23 -1.88 -5.24; Ti 0.50 1.46 -5.70; Ti -2.08 0.11 -2.99; Si 2.17 -0.53 -4.94; Si -0.39 2.30 -3.27; Si -0.28 -1.88 -2.39; Si -1.95 0.31 -5.79"}}}, "barriers": {"rates": "By transition-state theory for one atom, at kT/h over the highest in free energy of the top and the two states, with no tunnelling or count of equivalent paths. Only that atom vibrates, harmonically and as in rev-vdW-DF2, with modes under 50 cm⁻¹ raised to that. At a top it has the two modes across its own motion.", "°C": [200, 300, 400], "from the face to the shallow state": {"route": "PET-MAD's route has 3 saddles, of which DFT tried the highest 1. DFT tried the tops of 3 routes.", "inward": {"barrier_eV": {"rev-vdW-DF2": 3.78, "RPBE": 3.97, "BEEF-vdW": 4.08, "r²SCAN+rVV10": 4.21, "range": "0.43 eV, 11% of their mean size"}, "rev-vdW-DF2_zero_point_change_to_the_top_eV": 0.0, "rev-vdW-DF2_prefactor_at_300_°C_per_s": "2.6e+12", "log10_rate_constant_per_s": {"rev-vdW-DF2": [-27.8, -20.8, -15.9], "RPBE": [-29.9, -22.6, -17.4], "BEEF-vdW": [-31.0, -23.5, -18.1], "r²SCAN+rVV10": [-32.4, -24.6, -19.1], "range": [4.6, 3.8, 3.2]}}, "outward": {"no_single_barrier_or_rate": "In rev-vdW-DF2 on the structures' mesh, the route passes a minimum 1.35 eV under this state, at a depth of 1.4 Å, from which it has to climb 0.38 eV. That minimum would hold the atom, and the top's height wouldn't give the time that this way takes.", "top_over_this_state_eV": {"rev-vdW-DF2": 0.2, "RPBE": 0.23, "BEEF-vdW": 0.2, "r²SCAN+rVV10": 0.24, "range": "0.04 eV, 18% of their mean size"}}, "top_in_rev-vdW-DF2": {"depth_Å": 1.24, "height_over_the_clean_face's_outermost_atoms_Å": -1.36, "nearest_neighbours_Å": {"Ti": [2.21, 2.23, 2.27, 2.64], "Si": [2.46]}, "bader_charge_e": -1.23, "largest_move_of_a_film_atom_Å": 1.3, "strain_energy_of_the_film_without_its_guests_on_the_structures_mesh_eV": 2.67, "wavenumbers_cm-1": "334 444", "it_and_its_neighbours_Å": "S 0.00 0.00 -1.36; Ti -1.10 1.11 0.21; Ti -0.75 -0.39 -3.43; Ti 2.07 -0.52 -0.59; Si -0.29 -1.45 0.61; Ti 1.26 2.01 -2.52"}, "minima_on_its_two_sides_in_rev-vdW-DF2": {"outer": {"is": "with one of the film's atoms moved by over 1.5 Å", "depth_Å": 1.37, "eV_against_the_top_on_the_structures_mesh": -1.54}, "inner": {"is": "shallow", "depth_Å": 0.99, "eV_against_the_top_on_the_structures_mesh": -0.19}}}, "from the shallow state to the deep state": {"route": "PET-MAD's route has 5 saddles, of which DFT tried the highest 2.", "inward": {"no_single_barrier_or_rate": "In rev-vdW-DF2 on the structures' mesh, the route passes a minimum 3.57 eV under this state, at a depth of -2.0 Å, from which it has to climb 4.69 eV. That minimum would hold the atom, and the top's height wouldn't give the time that this way takes.", "top_over_this_state_eV": {"rev-vdW-DF2": 1.12, "RPBE": 1.1, "BEEF-vdW": 1.11, "r²SCAN+rVV10": 1.22, "range": "0.12 eV, 11% of their mean size"}}, "outward": {"no_single_barrier_or_rate": "In rev-vdW-DF2 on the structures' mesh, the route passes a minimum 4.11 eV under this state, at a depth of -2.0 Å, from which it has to climb 3.92 eV. That minimum would hold the atom, and the top's height wouldn't give the time that this way takes.", "top_over_this_state_eV": {"rev-vdW-DF2": 0.6, "RPBE": 0.59, "BEEF-vdW": 0.63, "r²SCAN+rVV10": 0.71, "range": "0.12 eV, 19% of their mean size"}}, "top_in_rev-vdW-DF2": {"depth_Å": 3.22, "height_over_the_clean_face's_outermost_atoms_Å": -3.73, "nearest_neighbours_Å": {"Ti": [2.21, 2.23, 2.27, 2.52], "Si": [2.46, 2.68]}, "bader_charge_e": -1.27, "largest_move_of_a_film_atom_Å": 1.11, "strain_energy_of_the_film_without_its_guests_on_the_structures_mesh_eV": 3.35, "wavenumbers_cm-1": "354 462", "it_and_its_neighbours_Å": "S 0.00 0.00 -3.73; Ti 1.47 0.90 -2.34; Ti -0.25 -1.54 -5.32; Ti -2.12 0.59 -3.14; Si 2.14 -0.16 -4.93; Ti 0.39 1.69 -5.55; Si 1.84 -1.87 -3.20"}, "minima_on_its_two_sides_in_rev-vdW-DF2": {"outer": {"is": "with one of the film's atoms moved by over 1.5 Å", "depth_Å": 2.33, "eV_against_the_top_on_the_structures_mesh": -2.47}, "inner": {"is": "deep", "depth_Å": 3.42, "eV_against_the_top_on_the_structures_mesh": -0.58}}}}, "doubts": ["Some of these results are doubtful; see the notes after them."], "notes_on_the_results": {"doubts": ["The shallow state isn't the lowest that was found. A structure with one of the film's atoms moved by over 1.5 Å lies 1.35 eV lower, in rev-vdW-DF2 on the structures' mesh, and such structures weren't sought for themselves.", "The deep state isn't the lowest that was found. A structure with one of the film's atoms moved by over 1.5 Å lies 1.89 eV lower, in rev-vdW-DF2 on the structures' mesh, and such structures weren't sought for themselves."]}, "run_times": ["rev-vdW-DF2 single points on a crystal at several volumes in VASP (8 atoms): 549 s on 16 vCPUs (Intel Xeon).", "RPBE single points on a crystal at several volumes in VASP (8 atoms): 211 s on 16 vCPUs (Intel Xeon).", "BEEF-vdW single points on a crystal at several volumes in VASP (8 atoms): 566 s on 16 vCPUs (Intel Xeon).", "r²SCAN+rVV10 single points on a crystal at several volumes in VASP (8 atoms): 863 s on 16 vCPUs (AMD EPYC).", "a search with the learned potential PET-MAD, 6 runs (80 to 81 atoms): 16 to 4,127 s each on 16 vCPUs (AMD EPYC, Intel Xeon).", "rev-vdW-DF2 relaxation of a slab in VASP, with the learned potential PET-MAD choosing the steps, 11 runs (80 to 81 atoms): 708 to 3,780 s each on 16 vCPUs (AMD EPYC, Intel Xeon).", "rev-vdW-DF2 single point on a slab in VASP, with Bader's charges by critic2, 7 runs (80 to 81 atoms): 1,424 to 4,116 s each on 16 vCPUs (AMD EPYC, Intel Xeon).", "RPBE, BEEF-vdW and r²SCAN+rVV10 single points on a slab in VASP, 6 runs (80 to 81 atoms): 6,008 to 9,292 s each on 16 vCPUs (AMD EPYC, Intel Xeon).", "rev-vdW-DF2 test for spin in VASP (80 atoms): 1,394 s on 16 vCPUs (AMD EPYC).", "rev-vdW-DF2 test for spin, force constants of a guest, and single point without it in VASP, 5 runs (81 atoms): 2,202 to 8,579 s each on 16 vCPUs (AMD EPYC, Intel Xeon).", "rev-vdW-DF2 search for a saddle in VASP, with the learned potential PET-MAD choosing the steps, 6 runs (81 atoms): 1,306 to 3,538 s each on 16 vCPUs (AMD EPYC, Intel Xeon).", "rev-vdW-DF2 relaxations from a saddle's two sides in VASP, with the learned potential PET-MAD choosing the steps, 2 runs (81 atoms): 4,835 to 5,544 s each on 16 vCPUs (AMD EPYC, Intel Xeon).", "rev-vdW-DF2 relaxation of a molecule, and its single points in four functionals, in VASP, 2 runs (2 to 3 atoms): 132 to 206 s each on 16 vCPUs (AMD EPYC)."]}